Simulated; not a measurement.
{"material": "LaSe on InGaP₂(001)", "family": "metallic compounds on III–V and II–VI semiconductors", "design": {"semiconductor": "InGaP2", "face": "(001)", "contact": "LaSe"}, "name": "LaSe on InGaP₂(001)", "semiconductor": "InGaP2", "semiconductor_face": "(001)", "contact": "LaSe", "contact_structure": "relaxed from COD 1539378", "contact_space_group": "Fm-3m", "spin": "none, so any magnetic order is left out", "terminating_element": null, "segregated_element": null, "method": "Periodic cells of alternating semiconductor and contact, each with two interfaces and its own orientation of the contact, which takes the strain. The learned potential PET-MAD chose each cell's endings and arrangement. Our DFT code then relaxed all but the semiconductor's middle in r²SCAN (PAW, 480 eV). A barrier joins r²SCAN's Fermi level to the bulk's HSE06 band edges through the electrostatic potential in that middle, with spin–orbit coupling in the valence edge. It and the interface energy are means of the cell's two interfaces. The interface energy is against the bulk semiconductor and the strained contact, whose strain energy is the learned potential's, at the chemical potentials given, which are in the middle of any range that is left free, and against the pure element for any added atoms. That with no reservoir has each cell at the potentials that favour it least, of those that the two crystals allow with the difference between the two mixed elements held as given. A relaxation has settled once its forces are under 0.12 eV/Å and the next step promises under 0.03 eV, or once they are under 0.35 eV/Å and two steps have gained under 0.03 eV.", "check_against_measurements": {"summary": "This method failed its comparison with measurements on such contacts. Against 47 published barriers of cleanly laid contacts on III–V crystals, nearly all pure metals and two on an antimony-covered face, it was 0.30 eV off (root mean square), and 0.19 eV too low on average. The difference between two contacts on one crystal was 0.22 eV off, which is worse than the 0.17 eV of predicting none, though the difference between two semiconductors under one metal did beat that. These compounds, the ordered alloys and interface energies are unchecked. So these values are this method's, and aren't known to be a real contact's.", "properties": {}}, "notes": ["with one cell, the barrier is that of the arrangement found, and another search could give a different one", "every interface is clean and at 0 K; the search lets the outer 3 to 4 Å of each crystal mix, which for a reactive metal can take up most or all of the contact, as that may be only 11 Å thick", "the search is short and can miss the lowest arrangement, and the barriers have no image lowering or band bending", "the k-mesh is shifted to leave out the zone's centre, so states at a band's very edge aren't sampled; a negative barrier means that the Fermi level lies in the band, and its size is rough", "VASP supplied the band edges' small steps from the k-mesh to the true extrema, and the spin–orbit shift", "the two mixed elements' chemical potentials differ as the energies of formation of InP and GaP do, or as nearly as the contact allows", "InGaP₂ is an ordered crystal, which stands for the alloy with equal parts"], "caution": "Some of these results are doubtful; see the notes after them.", "electron_barrier_eV": 1.21, "hole_barrier_eV": 0.52, "hse06_band_gap_eV": 1.73, "interface_energy_J_per_m2": 0.21, "interface_energy_with_no_reservoir_J_per_m2": 0.46, "values_are": "means over the cells", "cells_without_a_result": 0, "barrier_standard_error_eV": 0.14, "barrier_standard_error_is": "from the 0.14 eV by which such a contact's cells usually scatter", "chemical_potentials_against_the_elements_eV": {"In": -0.35, "Ga": -0.64, "P": -0.35, "La": -2.26, "Se": -2.26}, "cells": [{"contact_face": "(100)", "contact_strains_percent": [3.6, 3.6], "area_angstrom2": 80.1, "formula": "Ga20In20La20P47Se20", "electron_barrier_eV": 1.21, "hole_barrier_eV": 0.52, "interface_energy_J_per_m2": 0.21, "k_mesh": [4, 4, 1], "largest_force_eV_per_angstrom": 0.088, "relaxation_settled": true, "thickest_mixed_layer_angstrom": 0.0, "contact_atoms": 40, "contact_atoms_over_3.6_angstrom_from_the_semiconductors": 28, "structure_from_the_learned_potential": {"lattice_angstrom": [[4.002, 8.004, 0.0], [-8.004, 4.002, 0.0], [3.729, 1.281, 41.646]], "species": ["Se", "Se", "Se", "Se", "La", "La", "La", "La", "P", "P", "P", "P", "P", "P", "In", "In", "In", "In", "In", "P", "P", "P", "P", "P", "Ga", "Ga", "Ga", "Ga", "Ga", "P", "P", "P", "P", "P", "In", "In", "In", "In", "In", "P", "P", "P", "P", "P", "Ga", "Ga", "Ga", "Ga", "Ga", "P", "P", "P", "P", "P", "In", "In", "In", "In", "In", "P", "P", "P", "P", "P", "Ga", "Ga", "Ga", "Ga", "Ga", "P", "P", "P", "P", "P", "In", "In", "In", "In", "In", "P", "P", "P", "P", "P", "Ga", "Ga", "Ga", "Ga", "Ga", "P", "P", "P", "P", "P", "P", "La", "La", "La", "La", "Se", "Se", "Se", "Se", "La", "La", "La", "La", "Se", "Se", "Se", "Se", "La", "La", "La", "La", "Se", "Se", "Se", "Se", "La", "La", "La", "La", "Se", "Se", "Se", "Se"], "cartesian_positions_angstrom": [[-6.186, 6.602, -14.976], [-0.54, 8.157, -14.922], [-2.298, 4.653, -14.821], [-4.34, 10.17, -14.778], [0.71, 5.418, -14.152], [-3.413, 7.351, -13.938], [0.317, 0.688, -13.186], [-3.94, 1.952, -12.638], [-0.145, 3.498, -12.265], [1.974, 8.065, -11.575], [1.935, 3.988, -11.555], [-2.042, 8.109, -11.526], [-5.647, 3.967, -11.419], [-2.028, 3.949, -11.277], [1.941, 6.05, -9.983], [-1.989, 6.125, -9.932], [-5.915, 6.001, -9.904], [-2.098, 10.008, -9.826], [-1.975, 1.916, -9.742], [-0.005, 6.027, -8.352], [-4.093, 10.025, -8.337], [0.076, 1.984, -8.323], [-3.961, 6.032, -8.323], [-0.046, 9.979, -8.292], [-3.989, 4.008, -7.033], [-4.015, 8.02, -7.024], [0.01, 0.001, -7.009], [0.008, 4.018, -7.051], [-0.005, 7.992, -7.002], [-5.988, 3.998, -5.712], [1.994, 4.004, -5.713], [2.006, 8.006, -5.705], [-1.987, 4.001, -5.724], [-2.014, 8.005, -5.707], [-2.001, 10.005, -4.164], [-6.003, 6.003, -4.164], [2.001, 6.003, -4.164], [-2.001, 2.001, -4.164], [-2.001, 6.003, -4.164], [0.0, 10.005, -2.616], [-4.002, 6.003, -2.616], [-4.002, 10.005, -2.616], [0.0, 2.001, -2.616], [0.0, 6.003, -2.616], [-4.002, 4.002, -1.308], [-4.002, 8.004, -1.308], [0.0, 0.0, -1.308], [0.0, 4.002, -1.308], [0.0, 8.004, -1.308], [-6.003, 4.002, 0.0], [2.001, 4.002, 0.0], [2.001, 8.004, 0.0], [-2.001, 4.002, 0.0], [-2.001, 8.004, 0.0], [-2.001, 10.005, 1.549], [-6.003, 6.003, 1.549], [2.001, 6.003, 1.549], [-2.001, 2.001, 1.549], [-2.001, 6.003, 1.549], [0.0, 10.005, 3.098], [-4.002, 6.003, 3.098], [-4.002, 10.005, 3.098], [0.0, 2.001, 3.098], [0.0, 6.003, 3.098], [-4.002, 4.002, 4.406], [-4.002, 8.004, 4.406], [0.0, 0.0, 4.406], [0.0, 4.002, 4.406], [0.0, 8.004, 4.406], [-6.005, 3.981, 5.706], [1.997, 3.99, 5.706], [1.999, 7.998, 5.7], [-1.993, 4.021, 5.709], [-1.999, 8.0, 5.727], [-1.99, 2.009, 7.234], [-6.01, 5.983, 7.254], [2.005, 5.996, 7.254], [-2.024, 10.0, 7.292], [-1.996, 6.005, 7.304], [-3.976, 2.087, 8.779], [-4.031, 6.025, 8.814], [-0.008, 1.89, 8.807], [-4.036, 9.992, 8.834], [0.032, 5.952, 8.833], [0.073, 8.086, 10.0], [0.022, 3.833, 10.094], [-4.108, 8.004, 10.144], [-3.995, 4.079, 10.156], [3.951, 7.934, 10.211], [-1.966, 7.994, 11.26], [-1.964, 4.18, 11.446], [-6.012, 3.918, 11.546], [1.943, 3.926, 11.539], [1.957, 8.001, 11.59], [-1.66, 9.849, 12.337], [0.038, 6.009, 12.498], [-2.834, 2.279, 13.273], [-5.528, 6.614, 14.07], [-3.628, 10.734, 14.167], [-0.333, 1.666, 14.848], [-2.879, 7.771, 14.856], [1.626, 5.52, 14.953], [-4.777, 3.822, 15.016], [-4.587, 3.689, 17.839], [-0.612, 1.714, 17.752], [-2.593, 7.691, 17.671], [1.381, 5.699, 17.802], [-3.613, 10.708, 17.773], [0.413, 8.696, 17.803], [-5.612, 6.692, 17.798], [-1.594, 4.692, 17.813], [0.405, 8.712, 20.853], [-3.596, 10.713, 20.843], [-1.604, 4.688, 20.84], [-5.61, 6.688, 20.829], [-2.606, 7.703, 20.786], [1.407, 5.7, 20.88], [-4.606, 3.695, 20.898], [-0.598, 1.689, 20.824], [1.389, 5.691, 24.003], [-2.604, 7.685, 23.846], [-0.602, 1.713, 23.88], [-4.581, 3.703, 23.958], [-1.602, 4.693, 23.873], [-5.598, 6.686, 23.883], [0.395, 8.704, 23.885], [-3.591, 10.704, 23.925]]}, "structure_relaxed_in_r2scan": {"lattice_angstrom": [[4.002, 8.004, 0.0], [-8.004, 4.002, 0.0], [3.75, 1.284, 41.686]], "species": ["Se", "Se", "Se", "Se", "La", "La", "La", "La", "P", "P", "P", "P", "P", "P", "In", "In", "In", "In", "In", "P", "P", "P", "P", "P", "Ga", "Ga", "Ga", "Ga", "Ga", "P", "P", "P", "P", "P", "In", "In", "In", "In", "In", "P", "P", "P", "P", "P", "Ga", "Ga", "Ga", "Ga", "Ga", "P", "P", "P", "P", "P", "In", "In", "In", "In", "In", "P", "P", "P", "P", "P", "Ga", "Ga", "Ga", "Ga", "Ga", "P", "P", "P", "P", "P", "In", "In", "In", "In", "In", "P", "P", "P", "P", "P", "Ga", "Ga", "Ga", "Ga", "Ga", "P", "P", "P", "P", "P", "P", "La", "La", "La", "La", "Se", "Se", "Se", "Se", "La", "La", "La", "La", "Se", "Se", "Se", "Se", "La", "La", "La", "La", "Se", "Se", "Se", "Se", "La", "La", "La", "La", "Se", "Se", "Se", "Se"], "cartesian_positions_angstrom": [[-6.195, 6.622, -14.986], [-0.572, 8.151, -14.928], [-2.324, 4.659, -14.806], [-4.345, 10.14, -14.786], [0.695, 5.431, -14.14], [-3.453, 7.335, -13.845], [0.308, 0.659, -13.189], [-3.926, 1.97, -12.633], [-0.158, 3.49, -12.287], [1.972, 8.068, -11.582], [1.92, 3.985, -11.566], [-2.014, 8.103, -11.515], [-5.64, 3.978, -11.437], [-2.023, 3.942, -11.281], [1.944, 6.05, -10.004], [-1.973, 6.116, -9.929], [-5.912, 6.0, -9.915], [-2.093, 10.014, -9.843], [-1.97, 1.915, -9.74], [0.009, 6.027, -8.353], [-4.093, 10.02, -8.35], [0.085, 1.977, -8.325], [-3.954, 6.024, -8.331], [-0.046, 9.977, -8.297], [-3.988, 4.0, -7.032], [-4.014, 8.014, -7.028], [0.012, -0.007, -7.01], [0.011, 4.01, -7.051], [-0.008, 7.995, -7.0], [-5.988, 3.998, -5.716], [1.996, 4.006, -5.719], [2.006, 8.008, -5.711], [-1.986, 4.002, -5.729], [-2.017, 8.004, -5.712], [-2.001, 10.005, -4.164], [-6.003, 6.003, -4.164], [2.001, 6.003, -4.164], [-2.001, 2.001, -4.164], [-2.001, 6.003, -4.164], [0.0, 10.005, -2.616], [-4.002, 6.003, -2.616], [-4.002, 10.005, -2.616], [0.0, 2.001, -2.616], [0.0, 6.003, -2.616], [-4.002, 4.002, -1.308], [-4.002, 8.004, -1.308], [0.0, 0.0, -1.308], [0.0, 4.002, -1.308], [0.0, 8.004, -1.308], [-6.003, 4.002, 0.0], [2.001, 4.002, 0.0], [2.001, 8.004, 0.0], [-2.001, 4.002, 0.0], [-2.001, 8.004, 0.0], [-2.001, 10.005, 1.549], [-6.003, 6.003, 1.549], [2.001, 6.003, 1.549], [-2.001, 2.001, 1.549], [-2.001, 6.003, 1.549], [0.0, 10.005, 3.098], [-4.002, 6.003, 3.098], [-4.002, 10.005, 3.098], [0.0, 2.001, 3.098], [0.0, 6.003, 3.098], [-4.002, 4.002, 4.406], [-4.002, 8.004, 4.406], [0.0, 0.0, 4.406], [0.0, 4.002, 4.406], [0.0, 8.004, 4.406], [-6.006, 3.988, 5.71], [1.998, 3.993, 5.711], [1.998, 7.999, 5.706], [-1.993, 4.024, 5.71], [-2.0, 8.005, 5.73], [-1.981, 2.012, 7.23], [-6.006, 5.986, 7.253], [2.007, 5.996, 7.254], [-2.018, 10.007, 7.289], [-1.991, 6.008, 7.295], [-3.97, 2.094, 8.776], [-4.023, 6.034, 8.811], [-0.004, 1.894, 8.813], [-4.03, 10.005, 8.837], [0.032, 5.958, 8.826], [0.064, 8.088, 9.986], [0.023, 3.848, 10.085], [-4.089, 8.013, 10.139], [-3.991, 4.08, 10.149], [3.957, 7.946, 10.222], [-1.958, 8.008, 11.276], [-1.965, 4.197, 11.44], [-6.0, 3.914, 11.549], [1.952, 3.952, 11.513], [1.954, 8.012, 11.586], [-1.648, 9.853, 12.355], [0.031, 6.026, 12.482], [-2.822, 2.288, 13.263], [-5.533, 6.588, 13.984], [-3.644, 10.726, 14.141], [-0.321, 1.662, 14.851], [-2.9, 7.764, 14.839], [1.62, 5.49, 14.945], [-4.802, 3.825, 15.024], [-4.59, 3.69, 17.844], [-0.6, 1.707, 17.762], [-2.605, 7.676, 17.647], [1.379, 5.686, 17.784], [-3.622, 10.695, 17.767], [0.408, 8.686, 17.791], [-5.611, 6.694, 17.818], [-1.596, 4.69, 17.81], [0.419, 8.72, 20.843], [-3.597, 10.724, 20.857], [-1.614, 4.664, 20.855], [-5.618, 6.67, 20.864], [-2.605, 7.703, 20.792], [1.403, 5.695, 20.888], [-4.611, 3.691, 20.909], [-0.598, 1.688, 20.838], [1.378, 5.698, 24.055], [-2.603, 7.68, 23.88], [-0.609, 1.709, 23.914], [-4.582, 3.687, 23.984], [-1.606, 4.698, 23.9], [-5.6, 6.688, 23.916], [0.389, 8.695, 23.879], [-3.599, 10.7, 23.952]]}}], "notes_on_the_results": {"notes": ["in cell 1 the two interfaces together are rich in the semiconductor's anions, as the search could choose among a face's endings and add atoms; a real contact with fewer to draw on could have another barrier", "the search could add or remove atoms at the chemical potentials given, as if from a reservoir, and the interface energy includes what that gained; had the two crystals been their only source, with pure elements left over or the alloy's proportions shifted, the same cells would give 0.46 J/m², or less if those elements reacted in turn", "along (001) this ordered alloy is a stack of pure planes, and the search tried only three of each face's four endings, so which parent compound's layer meets the contact, and a surplus of up to a plane, may come from that limit or from only a slight preference"]}, "run_times": ["structure search with the learned potential PET-MAD (127 atoms): 673 s on 16 vCPUs (AMD EPYC).", "r²SCAN relaxation in our DFT code (127 atoms): 98 s on 16 vCPUs (AMD EPYC).", "r²SCAN single point in our DFT code (127 atoms): 1,797 s on 16 vCPUs (Intel Xeon)."]}